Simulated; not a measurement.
{"formula": "CsTaCl6", "space_group": "C2/c", "property": "orbital make-up of the electronic states", "method": {"name": "r²SCAN+rVV10, with Löwdin's projections of the states", "program": "our DFT code", "known_error": "In our tests on 61 crystals, our DFT code and VASP agreed within 0.05 eV on a centre and 1 point on a share nine times in ten, but another choice of orbitals often changes a share by 10 to 60% of itself, and typically moves a centre by 0.1 eV, or by 0.3 for an early metal's d and 0.7 for a metal's p."}, "notes": ["Our DFT code projects the states on free atoms' orbitals, made orthogonal by Löwdin's method, and our own script averages over energy, so counts and shares are approximate.", "A shell's centre is the mean energy of the middle 80% of its filled states, over all its element's atoms, and its marks are the means around their 10% and 90% points. Its count includes its share of the bonds, so a formally empty shell has one too.", "Energies are from the valence-band top, and states are counted down to −17 eV. A shell may have gaps between its marks, so its centre is a mean and needn't be a level. Weight in a distant band can pull a mark far out, and the centre too.", "The shares of the highest filled and the lowest empty state are means over any states that are degenerate with them. Those within 0.3 eV can differ, since a flatter band nearby can outweigh that state.", "The rest of the states lies in shells that aren't named, such as most elements' outer s, or in no orbital, as between the atoms. Most metals' empty p shells aren't projected on, so their neighbours' counts and shares take in part of that weight.", "The empty d shell of Cs isn't projected on, so the other atoms' shares take in part of that weight.", "These states are calculated without spin–orbit coupling, which would split Cs 5p and Ta 5d.", "The remaining notes are on the crystal's structure and ground state.", "The gap of a halide in r²SCAN+rVV10 is typically 25 to 35% too narrow, by our tests."], "values": {"filled_shells": {"Cs 5p": {"electrons_per_atom": 6.0, "centre_eV": -5.74, "lower_mark_eV": -5.8, "upper_mark_eV": -5.2}, "Ta 5d": {"electrons_per_atom": 3.2, "centre_eV": null, "lower_mark_eV": null, "upper_mark_eV": -2.2}, "Cl 3p": {"electrons_per_atom": 5.4, "centre_eV": -1.47, "lower_mark_eV": -3.3, "upper_mark_eV": -0.2}}, "shares_within_0.3_eV_of_the_valence_band_top_percent": {"Cl 3p": 99, "the rest": 1}, "shares_within_0.3_eV_of_the_conduction_band_bottom_percent": {"Ta 5d": 69, "Cl 3p": 26, "the rest": 5}, "shares_of_the_highest_filled_state_percent": {"Cl 3p": 99}, "shares_of_the_lowest_empty_state_percent": {"Ta 5d": 71, "Cl 3p": 20, "the rest": 9}}, "structure": {"cell": {"a": 12.087, "b": 6.236, "c": 12.196, "beta": 101.45}, "sites": [["Cs", "4e", 0, 0.1069, 0.25], ["Ta", "4c", 0.25, 0.25, 0], ["Cl", "8f", 0.08, 0.3933, 0.897], ["Cl", "8f", 0.1513, 0.058, 0.538], ["Cl", "8f", 0.2148, 0.4156, 0.1636]], "relaxed_in": "r²SCAN+rVV10", "starting_structure": "a calculated one from the Materials Project"}, "ground_state": {"method": "r²SCAN+rVV10", "program": "our DFT code", "energy_above_hull_meV_per_atom": 0, "magnetic_order": "none"}, "notes_on_the_results": {"notes": ["Part of Ta 5d lies far down, among the s bands, which pull its lower mark down to −12.1 eV, and can pull its centre too, which comes out at −3.59 eV, so neither is given as a value.", "The highest energy at which Cs 5p holds most of the states is −5.64 eV, and the next band begins 1.70 eV above that."]}, "run_times": {"this_property": ["Our DFT code, r²SCAN+rVV10 single point with density of states (16 atoms, 75 k-points, 500-point k-mesh for the density of states): 51 s on 16 vCPUs (Intel Xeon)."]}}